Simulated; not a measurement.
{"formula": "VSe2", "space_group": "P-3m1", "property": "a calculation that gave no result", "of": {"calculation": "the Raman spectrum"}, "method": {"name": "the Raman spectrum, for the crystal as relaxed in r²SCAN+rVV10", "program": "dft"}, "notes": ["The remaining notes are on the crystal's structure and ground state.", "Without a U, r²SCAN+rVV10 can turn an insulating sulfide or selenide with moments into a metal, as r²SCAN did GaV₄S₈ in our tests, though most such metals had no gap in HSE06 either.", "r²SCAN+rVV10 can give a metal moments that are too large, or that the real one lacks, and can choose the wrong order."], "caution": "The crystal's structure or ground state is in some doubt; see the notes after the results.", "structure": {"cell": {"a": 3.407, "c": 6.127}, "sites": [["V", "1a", 0, 0, 0], ["Se", "2d", "1/3", "2/3", 0.2498]], "relaxed_in": "r²SCAN+rVV10", "starting_structure": "a calculated one from the Materials Project"}, "ground_state": {"method": "r²SCAN+rVV10", "program": "dft", "energy_above_hull_meV_per_atom": 11, "magnetic_order": "ferromagnetic", "kind_of_order_is_decided_in_this_method": false}, "notes_on_the_results": {"notes": ["The electrons, or their response, did not reach self-consistency.", "The remaining notes are on the crystal's structure and ground state.", "Another structure of this formula, one built by analogy with a form of TaSe₂, in space group R3m, lies 5 meV per atom below the crystal.", "The magnetic order is undecided, since the lowest states are too close to rank with confidence."]}, "run_times": {"this_calculation": ["r²SCAN+rVV10 finite-difference Γ-point phonons with their ground state, with its SCF unconverged, 2 runs (3 atoms, 3,993 k-points, spin-polarised): 14 to 15 min each on 16 vCPUs."]}}